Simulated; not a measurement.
{"formula": "Sc8C3NS4", "space_group": "R-3m", "property": "optical response and colour of a metal", "method": {"name": "r²SCAN", "program": "dft", "known_error": "In our tests on 21 metals, its reflectance near 633 nm missed the measured one by 4 percentage points in the median, but by 19 to 28 in copper, TiN and AuAl₂, and in an earlier test by 38 in VN."}, "notes": ["The spectrum is that of independent particles, without local fields or spin–orbit coupling. The free electrons' damping isn't calculated, but taken as 0.1 eV. The transitions between bands are smeared by 0.1 eV, and their lifetimes, which would smooth peaks and dips, are left out.", "A reflectance is a flat surface's at normal incidence, and the colour is that of its mirror reflection in daylight. They and ε are means over polarisations. The film is free-standing and has that mean ε, and the sunlight is AM1.5G. The sphere is far smaller than the wavelength, and a value for a range is a mean over photon energy.", "The lowest plasmon is taken as the first energy at which ε₁ rises through zero with an ε₂ under 2, or under 5 if that zero is sharp. The strongest peak of energy loss can lie far higher."], "structure": {"cell": {"a": 6.863, "c": 17.614}, "sites": [["Sc", "6c", 0, 0, 0.2367], ["Sc", "18h", 0.166, 0.834, 0.0979], ["C", "9d", 0.5, 0, 0.5], ["N", "3b", 0, 0, 0.5], ["S", "3a", 0, 0, 0], ["S", "9e", 0.5, 0, 0]], "relaxed_in": "r²SCAN", "starting_structure": "a calculated one from the Alexandria database"}, "values": {"unscreened_plasma_energy_of_free_electrons_eV": 3.18, "least_unscreened_plasma_energy_over_polarisations_eV": 2.9, "polarisation_of_plasmon_and_onset": "across c", "lowest_plasmon_eV": 1.02, "interband_onset_eV": null, "width_of_clear_window_above_plasmon_eV": 0.48, "reflectance_percent": {"450 nm": 34, "550 nm": 36, "633 nm": 35, "650 nm": 34}, "permittivity_at_633_nm": {"ε1": 13, "ε2": 5.6}, "interband_ε2": {"0.5 eV": 0.39, "0.75 eV": 0.12, "1 eV": 0.06, "1.25 eV": 0.08, "1.5 eV": 0.73, "2 eV": 6.2, "3 eV": 7.3, "5 eV": 7.7}, "colour_CIELAB": {"L*": 66, "a*": -1, "b*": 2, "C*": 3}, "sunlight_absorbed_by_an_opaque_piece_percent": 66, "daylight_through_a_10_nm_film_percent": 42, "width_of_hyperbolic_range_eV": 0.01, "absorption_of_a_small_sphere_in_water_um2_per_um3": {"400 to 700 nm": 10, "700 to 1350 nm": 3.6}, "mean_interband_ε2_from_800_to_2500_nm": 0.2}, "ground_state": {"method": "r²SCAN", "program": "dft", "energy_above_hull_meV_per_atom": 1, "magnetic_order": "none"}, "notes_on_the_results": {"notes": ["The free electrons' plasma energy is 3.18 eV (3.3 across c and 2.9 along c). The plasmon is given for light polarised across c, where the crystal conducts best. With the transitions between bands, the lowest plasmon lies at 1.02 eV, where that polarisation's ε₁ rises through zero and ε₂, with the free electrons' part, is 1.1. By axis, the lowest plasmons are: 1.02 eV across c and 0.90 eV along c.", "Up to 8 eV, the mean ε₂ of the transitions between bands has local peaks of 8.9 at 2.3 eV and 9.5 at 5.8 eV. For light polarised across c, the ε₂ of the transitions between bands is already over 1 at 0.3 eV, the lowest energy that is looked at, so no onset is given. But it falls under 1 higher up. Counting only energies below 5 eV, it stays there longest from 0.40 eV, and that stretch ends at 1.49 eV. It stays under 1 from the plasmon up to 1.49 eV, which is a clear window of 0.48 eV.", "Between 0.5 and 5 eV, a small sphere of it in water absorbs with its most prominent peak at 0.90 eV, where its cross-section for each volume is 43 μm² per μm³ and ε is −3.3 + 1.6i for the polarisation that absorbs most. The sphere's plasmon needs ε₁ near −3.5 and a small ε₂.", "From 6.37 eV to 7.82 eV, ε₁ is negative for one polarisation and positive for another, and that is the widest of several such stretches. But to count as hyperbolic it has to be larger in size than ε₂ in both, and no such range is 0.05 eV wide. Within that stretch it comes nearest at 6.80 eV, where ε is −0.75 + 6.8i across c and 0.89 + 7.2i along c."]}, "run_times": {"this_property": ["r²SCAN single point with independent-particle optics (16 atoms, 320 k-points, 180 bands, k·p interpolation between the k-points): 2.7 min on 4 vCPUs (AMD EPYC)."]}}